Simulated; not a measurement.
{"formula": "MgNiCm2O6", "space_group": "R-3", "property": "refractive index and optical absorption", "method": {"name": "r²SCAN+U by independent particles, moved to HSE06's gap, without excitons, local fields, phonons or spin–orbit coupling", "program": "dft", "known_error": "In our test on pyrite, in which so large a shift was set by d levels, this method put the edge of absorption over 1 eV too high."}, "notes": ["In a magnet one shift for all transitions is crude, and those within an ion's own shell, which colour many such crystals, are missing. If p, d or f levels of Cm form a band edge, spin–orbit coupling mixes them, which can brighten a weak or forbidden transition, though not one that parity forbids. r²SCAN+U misplaces the f levels of Cm, so the transitions from or to them are unreliable.", "The onsets share the error of HSE06's gap. We have no test on such magnets, and in our tests on four magnetic dioxides of actinides HSE06 missed the measured gap by 0.3 eV on average.", "Coordinates of k are in the reciprocal axes of the conventional cell.", "The remaining notes are on the crystal's structure and ground state.", "Nearly all the compounds of Cm from which the hull is built are copies of like elements' compounds, so a missing competing phase is likelier than usual.", "In our tests on oxides, the gap in r²SCAN with a U missed measured ones by 0.5 eV on average, and was about as often too wide as too narrow.", "With spin–orbit coupling a gap in r²SCAN+U is usually too narrow, so it needn't be nearer the real one than the gap without.", "r²SCAN+U can choose the wrong magnetic order, or give one to a crystal that really has none."], "caution": "Some of these results are doubtful; see the notes after them.", "values": {"refractive_index_at_long_wavelengths": 2.43, "electronic_permittivity": 5.88, "refractive_index_at_589_nm": 2.59, "refractive_index_at_589_nm_by_polarisation": {"across c": 2.61, "along c": 2.55}, "birefringence_at_long_wavelengths": 0.054, "birefringence_at_589_nm": 0.069, "abbe_number": 9.2, "onset_of_direct_absorption_at_1_per_μm_eV": 2.98, "onset_above_band_gap_eV": 0.23, "onset_of_direct_absorption_at_10_per_μm_eV": 3.09, "direct_absorption_at_589_nm_per_μm": 0, "efficiency_of_an_ideal_solar_cell_0.5_μm_thick_by_direct_absorption_percent": 4.4}, "structure": {"cell": {"a": 5.458, "c": 12.856}, "sites": [["Mg", "3a", 0, 0, 0], ["Ni", "3b", 0, 0, 0.5], ["Cm", "6c", 0, 0, 0.2533], ["O", "18f", 0.0183, 0.437, 0.2488]], "relaxed_in": "r²SCAN+U (U = 2.4 eV on Ni)", "starting_structure": "a guess, made by putting other elements into another crystal's structure, with its cell estimated from like compounds, by learned potentials and a fit to DFT's volumes"}, "ground_state": {"method": "r²SCAN+U", "program": "dft", "energy_above_hull_meV_per_atom": 51, "magnetic_order": "antiferromagnetic"}, "notes_on_the_results": {"notes": ["The shift to HSE06's gap, of 1.40 eV, is probably set by d or f levels. It would then be false for the other transitions, and this spectrum far from the real one.", "Every transition is moved up by 1.40 eV, which makes the least direct gap 2.97 eV, as in HSE06. The band gap in HSE06 is 2.75 eV, and without phonons nothing is absorbed between the two.", "The transition across r²SCAN+U's least direct gap, at the zone-boundary point k = (0, 0.5, 1), is weak: its Kane energy 2|p|²/m is 0.01 eV, as a mean over polarisations (0.02 across c and 0.00 along c). No transition at that point up to 3.0 eV higher has a mean Kane energy of 1 eV.", "The polarisations' onsets lie close together: their spread, from where one reaches 1 per μm to where all do, is 0.04 eV.", "Up to 10 eV, the mean ε₂, smoothed by 0.1 eV, has peaks of 6.7 at 3.8 eV, 4.4 at 7.1 eV and 4.9 at 8.7 eV.", "Sunlight (AM1.5G) offers 3.5 mA/cm² above the band gap of 2.75 eV, of which a film 500 nm thick on a mirror, with no reflection at its front, absorbs 2.0 by direct transitions. With only the radiative loss of a perfect absorber with that gap, a film's efficiency would be 4.4%.", "Spin–orbit coupling, which is left out, narrows the band gap by an estimated 0.51 eV, and may move the onsets by as much. The Abbe number would be lower, with the edge so near to blue light. A solar cell's efficiency could be far from this one.", "If this gap lies between the filled and the empty d levels of Ni, HSE06 may overstate it, since in pyrite it sets such levels over 1 eV farther apart than GW does (Zhang and Jiang, 2021, Front. Chem. 9, 747972). The onsets would then be too high, and the index too low."]}, "run_times": {"this_property": ["HSE06 single point (10 atoms, 4×4×4 k-mesh, spin-polarised): 1.8 min on 16 vCPUs (AMD EPYC).", "r²SCAN+U single point with independent-particle optics, 2 runs (10 atoms, 7×7×7 k-mesh, spin-polarised): 65 s (1 k-point for the optics, 44 empty bands) and 9.7 min (56 empty bands, k·p interpolation between the k-points) on 4 vCPUs (AMD EPYC).", "Together these used 71 vCPU-minutes."]}}